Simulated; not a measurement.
{"formula": "CuGa5", "space_group": "Cmmm", "property": "orbital make-up of the electronic states", "method": {"name": "r²SCAN, with Löwdin's projections of the states", "program": "our DFT code", "known_error": "In our tests on 61 crystals, our DFT code and VASP agreed within 0.05 eV on a centre and 1 point on a share nine times in ten, but another choice of orbitals often changes a share by 10 to 60% of itself, and typically moves a centre by 0.1 eV, or by 0.3 for an early metal's d and 0.7 for a metal's p."}, "notes": ["Our DFT code projects the states on free atoms' orbitals, made orthogonal by Löwdin's method, and our own script averages over energy, so counts and shares are approximate.", "A shell's centre is the mean energy of the middle 80% of its filled states, over all its element's atoms, and its marks are the means around their 10% and 90% points. Its count includes its share of the bonds, so a formally empty shell has one too.", "Energies are from the Fermi level, and states are counted down to −12 eV, or −17 for Ga 4s and Ga 4p. A shell may have gaps between its marks, so its centre is a mean and needn't be a level. Weight in a distant band can pull a mark far out, and the centre too.", "Densities of states are of both spins, and are converged to about 5%, except beside narrow peaks and in dips. Those at the Fermi level are averaged over about 0.1 eV, so beside a steep edge they take in its tail.", "The rest of the states lies in shells that aren't named, such as most elements' outer s, or in no orbital, as between the atoms. Most metals' empty p shells aren't projected on, so their neighbours' counts and shares take in part of that weight."], "caution": "The crystal's structure or ground state is in some doubt; see the notes after the results.", "structure": {"cell": {"a": 4.051, "b": 19.271, "c": 2.682}, "sites": [["Cu", "2a", 0, 0, 0], ["Ga", "2c", 0.5, 0, 0.5], ["Ga", "4i", 0, 0.3014, 0], ["Ga", "4j", 0, 0.1202, 0.5]], "relaxed_in": "r²SCAN", "starting_structure": "a calculated one from the Alexandria database"}, "values": {"filled_shells": {"Cu 3d": {"electrons_per_atom": 9.7, "centre_eV": -4.11, "lower_mark_eV": -5.3, "upper_mark_eV": -2.9}, "Ga 4s": {"electrons_per_atom": 1.2, "centre_eV": -5.9, "lower_mark_eV": -10.0, "upper_mark_eV": -1.2}, "Ga 4p": {"electrons_per_atom": 1.9, "centre_eV": -4.12, "lower_mark_eV": -9.0, "upper_mark_eV": -0.7}}, "states_at_the_fermi_level_per_eV_per_atom": 0.36, "mean_states_per_eV_per_atom_in_ranges_from_the_fermi_level": {"−1.5 to 0 eV": 0.35, "−0.3 to 0 eV": 0.38, "0 to 0.3 eV": 0.35, "0 to 1.5 eV": 0.36}, "shares_at_the_fermi_level_percent": {"Ga 4p": 65, "Ga 4s": 26, "Cu 3d": 5, "the rest": 4}, "states_at_the_fermi_level_per_eV_per_atom_of_its_element": {"Cu 3d": 0.11, "Ga 4s": 0.11, "Ga 4p": 0.29}}, "ground_state": {"method": "r²SCAN", "program": "our DFT code", "energy_above_hull_meV_per_atom": 132, "magnetic_order": "none"}, "notes_on_the_results": {"notes": ["Within 1.5 eV of the Fermi level the density of states, per eV and atom and averaged over about 0.1 eV, is highest (0.41) at +1.30 eV. Within 1.5 eV of the Fermi level it is lowest (0.32) at +0.65 eV.", "The remaining notes are on the crystal's structure and ground state.", "The crystal's relaxation moved far from the starting structure.", "Another structure of this formula, one from Alexandria in space group I4/mcm, lies 58 meV per atom below the crystal."]}, "run_times": {"this_property": ["Our DFT code, r²SCAN single point with density of states (6 atoms, 1,053 k-points, 6,936-point k-mesh for the density of states): 18 s on 16 vCPUs (AMD EPYC)."]}}